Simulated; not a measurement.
{"formula": "BaCaPdO3", "space_group": "C2/m", "property": "band gap", "method": {"name": "HSE06, without phonons or spin–orbit coupling, but for the values that name the coupling", "program": "dft", "known_error": "We have no test on such crystals, and in our tests on nine compounds of Pd, Pt or Ir without moments, none an oxide, fluoride or chloride, HSE06 missed the measured gap by 0.3 eV on average, either way."}, "notes": ["Coordinates of k are in the reciprocal axes of the conventional cell."], "structure": {"cell": {"a": 13.2, "b": 3.978, "c": 7.231, "beta": 105.56}, "sites": [["Ba", "4i", 0.1445, 0, 0.0769], ["Ca", "4i", 0.1488, 0, 0.5691], ["Pd", "4i", 0.4978, 0, 0.7292], ["O", "4i", 0, 0, 0.2966], ["O", "4i", 0.3356, 0, 0.6475], ["O", "4i", 0.3425, 0, 0.1942]], "relaxed_in": "r²SCAN", "starting_structure": "a calculated one from the Alexandria database"}, "values": {"band_gap_eV": 2.11, "gap_type": "indirect", "valence_top_at": "zone-boundary point k = (0.5, 0.5, 0)", "conduction_bottom_at": "Γ", "least_direct_gap_eV": 2.4, "least_direct_gap_at": "zone-boundary point k = (1, 0, 0)", "band_gap_with_spin_orbit_eV": 2.1}, "ground_state": {"method": "r²SCAN", "program": "dft", "energy_above_hull_meV_per_atom": 50, "band_gap_eV": 0.7, "magnetic_order": "none"}, "notes_on_the_results": {"notes": ["The gap with spin–orbit coupling is HSE06's, less the 0.01 eV that the coupling takes from the gap in r²SCAN on this structure."]}, "run_times": {"this_property": ["HSE06 single point with band energies (12 atoms, 80 k-points, bands at 1 k-point): 19 s on 16 vCPUs (AMD EPYC).", "r²SCAN+SOC single point with band energies (12 atoms, 80 k-points, with a search for the band edges over many further k-points): 19 s on 16 vCPUs (AMD EPYC).", "Together these used 10 vCPU-minutes.", "Of these, the runs added for a study of the band edges with spin–orbit coupling (methods run: r²SCAN+SOC) used 5.1 vCPU-minutes.", "A calculation may also rest on runs that weren't added for it."]}}